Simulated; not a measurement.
{"material": "amorphous SiO₂/largely crystalline HfO₂ with an oxide layer of 75% Pm and 25% Pb", "family": "dipole layers between amorphous silica and largely crystalline hafnia", "design": {"dopant": "Pm", "codopant": "Pb", "share": 25}, "added_cations_1e14_per_cm2": {"Pb": 1.81, "Pm": 5.44}, "method": "Learned potentials made this structure. NEP89 quenched the two films, and PET-MAD relaxed them, and then, with every mass set to 25 u, melted the middle of the stack at 5000 K, held it at 3200 K for 4.5 ps, cooled it to 1400 K in 9 ps and then to 100 K, and relaxed it. r²SCAN in our DFT code at 500 eV (PAW, Γ point, dipole correction) then relaxed it for up to 12 steps, towards 0.12 eV/Å. Atoms tagged 0 stayed where the potentials put them, and those tagged 2 moved as one body. The undoped stacks' and crystalline oxides' values were calculated beforehand in our DFT code, with the same PAW files. A threshold shift is the vacuum step of a blank, which is the same stack with a layer of HfO₂, less this stack's. The learned potential is poor for open 4f shells, so it melted La in place of Pm, and only the DFT relaxation tells the two apart. There Pm is trivalent, with its 4f electrons held in the core, so their levels are left out of the gap.", "check_against_measurements": "This method missed its check: for six elements, differences between mean shifts were 0.32 V off, where 0.25 was allowed and predicting no change gives 0.44. That supports a large change's direction, and not its size. The other quantities are unchecked. No measured shift was compared for Pb. No measured shift was compared for Pm.", "limits": "There is no silicon channel, gate metal or fixed charge, and the layer was put at the interface by hand. The potentials have no explicit long-range electrostatics. PET-MAD's energies favour large dipoles more than r²SCAN's do, so it probably exaggerates differences between layers. The slab's free faces can set its gap. The melt's height is fixed by an assumed volume for each oxide, which the added thickness mostly repeats.", "note": "This is one small glass. Its step scatters from glass to glass by 0.6 to 1.2 V, depending on the layer, so only the mean of many is a prediction. A state's shares are as our DFT code divides it among the atoms, and another division would give other shares.", "caution": "Some of these results are doubtful; see the notes after them.", "zero_of_the_shifts": "The blank only adds HfO₂ to HfO₂, which should shift nothing, yet its vacuum step lies 0.26 ± 0.05 V from that of the stack with no layer, for an unknown cause. So the zero of these shifts is unsure by about that much, and those from the blank were mostly more negative than the measured ones.", "threshold_shift_of_all_cells_V": {"mean": -0.621, "standard_error": 0.069, "cells": 128, "mean_from_the_stack_with_no_layer": -0.356}, "r2SCAN": {"vacuum_step_hafnia_less_silica_eV": 0.084, "slab_gap_eV": 2.833, "highest_filled_state_shares": {"O": 0.94, "Si": 0.02, "Hf": 0.01, "Pm": 0.03, "Pb": 0.0}, "lowest_empty_state_shares": {"O": 0.37, "Si": 0.03, "Hf": 0.0, "Pm": 0.01, "Pb": 0.59}, "threshold_shift_V": -1.545, "largest_force_left_eV_per_angstrom": 0.211, "dopants": {"Pb": {"effective_coordination_number": 2.13, "oxygen_bond_angstrom": 2.156, "share_of_its_oxygens_on_Si": 0.5, "share_of_its_oxygens_on_Hf": 0.25}, "Pm": {"effective_coordination_number": 5.92, "oxygen_bond_angstrom": 2.391, "share_of_its_oxygens_on_Si": 0.3, "share_of_its_oxygens_on_Hf": 0.67}}, "Si_O_Si_bridges": 43, "oxygens_on_one_Si": 10, "O_O_bonds": 0}, "structure_from_the_learned_potentials": {"cell_angstrom": [10.5, 10.5, 29.0], "elements": "O Si O O O O O O O O O O O Si Si Si O O Si Si O O O O Si Si O Si Si O Si O Si O O O O Si O Si Si O O O Si O O O O O Si O O O O O O O Si O Si O Si O O Si Si Si Si O O O Hf O O Hf Hf O O O O O O O O O O O O Hf O O O Hf O Hf O O O O O O Hf O Hf O O Hf Hf Hf O O Hf O O O Hf Hf O O O O Hf O Hf Hf O Hf O Hf O Hf O O Hf Hf O O O Hf O O O Hf Pm O O Pb Pm O Pm O Pb O O Pm O O Pm Pm O O O", "tags": "0110011100010000110011011111000110010011100000101001011000011110001100111112112222211121222111121121222111221121222211221121212211222112221112121111111111111111111", "positions_angstrom": [[9.02, 7.674, 5.916], [7.846, 8.023, 12.072], [3.292, 7.46, 10.463], [6.569, 7.898, 8.526], [5.704, 0.952, 7.568], [3.242, 9.016, 12.603], [7.382, 6.476, 12.217], [2.594, 1.912, 9.323], [7.184, 9.766, 5.978], [5.627, 4.313, 5.35], [6.888, 3.154, 7.235], [1.34, 3.498, 11.008], [9.786, 10.264, 5.876], [10.114, 6.482, 6.254], [3.222, 9.884, 6.196], [6.782, 3.162, 5.607], [6.58, 9.103, 12.157], [1.268, 8.037, 13.837], [4.653, 4.762, 6.616], [9.652, 3.538, 5.891], [5.718, 6.014, 10.256], [8.854, 8.468, 13.23], [3.261, 10.345, 7.748], [5.851, 2.646, 9.596], [6.092, 5.556, 11.797], [2.451, 6.321, 9.651], [2.116, 9.87, 10.109], [2.807, 8.452, 14.139], [9.175, 4.836, 8.513], [6.327, 1.685, 5.116], [5.993, 0.391, 6.044], [7.085, 10.234, 9.852], [3.272, 9.002, 10.974], [0.166, 2.249, 5.749], [3.303, 5.57, 6.192], [10.437, 5.037, 12.617], [5.41, 5.811, 7.582], [2.508, 6.942, 6.608], [4.607, 9.824, 10.558], [5.511, 2.718, 11.182], [7.722, 8.859, 9.21], [2.224, 7.022, 8.201], [3.272, 8.268, 6.116], [9.987, 6.098, 7.846], [8.67, 9.215, 6.407], [1.891, 0.118, 5.575], [8.422, 8.166, 10.512], [4.352, 3.371, 7.452], [6.038, 1.261, 11.729], [10.084, 5.055, 5.444], [0.534, 0.724, 6.279], [9.689, 4.421, 10.006], [1.067, 7.062, 5.897], [1.073, 6.141, 10.47], [6.492, 3.899, 11.727], [8.748, 9.251, 8.028], [8.274, 3.358, 5.035], [9.363, 3.619, 7.474], [5.638, 2.512, 8.041], [3.935, 2.993, 11.297], [6.046, 10.23, 11.128], [1.86, 6.829, 18.254], [0.364, 4.828, 11.13], [4.597, 10.316, 5.476], [0.81, 0.624, 7.908], [6.348, 6.304, 8.782], [2.73, 3.278, 10.224], [3.117, 2.778, 15.165], [2.168, 0.381, 8.798], [7.698, 5.417, 8.777], [3.501, 7.199, 14.933], [3.038, 4.769, 9.532], [0.002, 7.55, 18.392], [7.361, 7.125, 16.345], [7.267, 0.831, 19.523], [1.818, 0.853, 23.532], [1.652, 10.233, 19.754], [3.653, 6.327, 20.144], [3.567, 7.252, 23.964], [3.567, 10.059, 23.905], [7.066, 10.061, 23.912], [7.069, 2.002, 23.963], [3.568, 4.81, 23.91], [7.059, 8.856, 20.298], [7.074, 3.71, 20.232], [3.602, 3.743, 20.314], [8.808, 4.856, 21.956], [10.214, 0.914, 19.562], [8.816, 7.577, 22.149], [8.817, 0.855, 23.535], [5.316, 10.104, 21.951], [8.794, 8.948, 18.157], [8.745, 6.356, 18.379], [5.47, 10.236, 19.768], [6.98, 6.236, 20.028], [1.818, 6.104, 23.537], [3.095, 1.936, 16.631], [5.292, 6.519, 18.052], [8.806, 10.105, 21.951], [5.668, 9.156, 18.093], [7.065, 4.812, 23.918], [5.316, 4.856, 21.956], [5.319, 0.854, 23.536], [1.512, 9.6, 17.81], [5.254, 5.176, 19.778], [3.52, 9.412, 20.038], [3.567, 2.0, 23.962], [0.068, 3.44, 22.437], [0.271, 2.65, 18.636], [1.94, 5.395, 19.868], [1.815, 4.852, 21.954], [0.102, 8.889, 20.208], [3.569, 8.69, 22.434], [1.818, 2.325, 22.145], [5.318, 7.577, 22.151], [1.815, 10.1, 21.949], [1.562, 0.511, 16.023], [8.724, 4.943, 19.9], [0.065, 10.059, 23.902], [0.068, 7.252, 23.962], [2.047, 1.583, 19.258], [0.064, 6.207, 19.966], [0.068, 8.689, 22.433], [0.206, 1.798, 16.83], [7.068, 3.445, 22.44], [8.762, 10.109, 19.838], [7.069, 7.253, 23.965], [3.568, 3.441, 22.436], [10.424, 3.666, 20.372], [6.955, 7.556, 18.447], [0.069, 2.001, 23.962], [8.816, 6.106, 23.54], [5.32, 2.327, 22.151], [10.178, 7.085, 16.388], [8.623, 5.44, 16.538], [5.318, 6.105, 23.54], [8.818, 2.329, 22.148], [0.066, 4.81, 23.908], [10.45, 10.39, 14.954], [3.512, 2.769, 18.487], [5.081, 3.96, 18.072], [1.817, 7.574, 22.147], [1.786, 4.025, 18.357], [7.067, 8.694, 22.437], [3.602, 8.094, 17.449], [7.2, 4.158, 15.981], [4.643, 2.895, 14.683], [8.709, 2.059, 10.826], [9.25, 2.275, 14.917], [9.022, 3.819, 18.115], [1.045, 5.828, 14.631], [4.844, 1.321, 18.794], [0.162, 9.839, 12.776], [9.186, 1.437, 12.729], [9.895, 4.482, 15.39], [8.533, 9.163, 15.722], [4.997, 5.674, 12.916], [2.908, 9.634, 15.264], [6.897, 2.387, 17.772], [5.094, 5.124, 15.172], [2.724, 4.356, 15.386], [7.87, 0.893, 16.132], [1.931, 1.874, 14.482]]}, "structure_after_r2SCAN": {"cell_angstrom": [10.5, 10.5, 29.0], "elements": "O Si O O O O O O O O O O O Si Si Si O O Si Si O O O O Si Si O Si Si O Si O Si O O O O Si O Si Si O O O Si O O O O O Si O O O O O O O Si O Si O Si O O Si Si Si Si O O O Hf O O Hf Hf O O O O O O O O O O O O Hf O O O Hf O Hf O O O O O O Hf O Hf O O Hf Hf Hf O O Hf O O O Hf Hf O O O O Hf O Hf Hf O Hf O Hf O Hf O O Hf Hf O O O Hf O O O Hf Pm O O Pb Pm O Pm O Pb O O Pm O O Pm Pm O O O", "tags": "0110011100010000110011011111000110010011100000101001011000011110001100111112112222211121222111121121222111221121222211221121212211222112221112121111111111111111111", "positions_angstrom": [[9.02, 7.674, 5.916], [7.645, 7.938, 11.983], [3.211, 7.434, 10.468], [6.569, 7.898, 8.526], [5.704, 0.952, 7.568], [3.17, 9.112, 12.499], [7.178, 6.424, 12.268], [2.561, 1.911, 9.29], [7.184, 9.766, 5.978], [5.627, 4.313, 5.35], [6.888, 3.154, 7.235], [1.294, 3.489, 10.976], [9.786, 10.264, 5.876], [10.114, 6.482, 6.254], [3.222, 9.884, 6.196], [6.782, 3.162, 5.607], [6.401, 9.041, 12.063], [0.942, 8.142, 13.299], [4.653, 4.762, 6.616], [9.652, 3.538, 5.891], [5.662, 6.009, 10.207], [8.673, 8.479, 13.051], [3.261, 10.345, 7.748], [5.907, 2.634, 9.6], [5.871, 5.546, 11.782], [2.403, 6.292, 9.643], [2.043, 9.843, 10.05], [2.396, 8.57, 13.865], [9.175, 4.836, 8.513], [6.327, 1.685, 5.116], [5.993, 0.391, 6.044], [7.062, 10.228, 9.832], [3.212, 8.991, 10.892], [0.166, 2.249, 5.749], [3.303, 5.57, 6.192], [10.293, 5.099, 12.52], [5.41, 5.811, 7.582], [2.508, 6.942, 6.608], [4.545, 9.773, 10.393], [5.467, 2.694, 11.191], [7.695, 8.853, 9.193], [2.224, 7.022, 8.201], [3.272, 8.268, 6.116], [9.987, 6.098, 7.846], [8.67, 9.215, 6.407], [1.891, 0.118, 5.575], [8.309, 8.055, 10.464], [4.352, 3.371, 7.452], [5.855, 1.197, 11.707], [10.084, 5.055, 5.444], [0.534, 0.724, 6.279], [9.649, 4.316, 9.962], [1.067, 7.062, 5.897], [0.985, 6.086, 10.371], [6.312, 3.929, 11.793], [8.748, 9.251, 8.028], [8.274, 3.358, 5.035], [9.363, 3.619, 7.474], [5.638, 2.512, 8.041], [3.889, 2.969, 11.23], [5.938, 10.218, 11.052], [0.897, 6.934, 17.227], [0.299, 4.792, 11.092], [4.597, 10.316, 5.476], [0.81, 0.624, 7.908], [6.348, 6.304, 8.782], [2.685, 3.277, 10.202], [2.56, 2.876, 14.514], [2.168, 0.381, 8.798], [7.698, 5.417, 8.777], [2.891, 7.302, 14.749], [2.997, 4.753, 9.488], [-0.806, 7.926, 17.6], [6.59, 7.611, 15.521], [6.462, 1.185, 18.526], [0.944, 1.264, 22.718], [0.779, 10.585, 19.022], [2.764, 6.717, 19.063], [2.693, 7.663, 23.15], [2.693, 10.47, 23.09], [6.192, 10.472, 23.098], [6.195, 2.414, 23.149], [2.694, 5.221, 23.096], [6.233, 9.259, 19.495], [6.158, 4.121, 19.449], [2.739, 4.157, 19.511], [7.934, 5.268, 21.142], [9.396, 1.274, 18.832], [7.942, 7.989, 21.334], [7.943, 1.267, 22.72], [4.442, 10.516, 21.137], [7.962, 9.304, 17.353], [7.925, 6.646, 17.545], [4.654, 10.618, 18.959], [6.146, 6.634, 19.194], [0.944, 6.515, 22.723], [2.319, 2.128, 16.001], [4.574, 6.77, 17.156], [7.933, 10.516, 21.136], [4.785, 9.455, 17.352], [6.192, 5.223, 23.104], [4.443, 5.267, 21.141], [4.445, 1.266, 22.722], [0.604, 9.764, 17.152], [4.455, 5.514, 18.934], [2.674, 9.735, 19.24], [2.693, 2.411, 23.148], [-0.806, 3.852, 21.622], [-0.621, 2.968, 17.834], [1.028, 5.68, 19.007], [0.941, 5.263, 21.14], [-0.789, 9.254, 19.439], [2.696, 9.101, 21.619], [0.944, 2.737, 21.331], [4.444, 7.988, 21.337], [0.941, 10.512, 21.135], [0.919, 0.696, 15.423], [7.851, 5.257, 19.075], [-0.809, 10.471, 23.088], [-0.806, 7.663, 23.148], [1.224, 1.891, 18.493], [-0.772, 6.607, 19.167], [-0.806, 9.1, 21.618], [-0.462, 2.064, 16.061], [6.194, 3.857, 21.625], [7.908, 10.491, 19.032], [6.195, 7.665, 23.151], [2.694, 3.852, 21.622], [9.643, 4.09, 19.55], [6.157, 7.935, 17.6], [-0.805, 2.412, 23.147], [7.942, 6.517, 22.726], [4.446, 2.739, 21.336], [9.337, 7.528, 15.605], [7.821, 5.883, 15.686], [4.445, 6.516, 22.726], [7.944, 2.74, 21.334], [-0.808, 5.221, 23.093], [9.854, 10.625, 14.299], [2.678, 3.092, 17.758], [4.234, 4.285, 17.234], [0.944, 7.986, 21.333], [0.922, 4.296, 17.52], [6.193, 9.106, 21.622], [2.774, 8.247, 17.115], [6.429, 4.564, 15.277], [4.161, 3.011, 14.383], [8.922, 1.836, 10.065], [8.765, 2.604, 14.201], [8.096, 3.987, 17.405], [0.502, 6.104, 14.483], [4.057, 1.707, 18.029], [-0.178, 9.848, 12.289], [8.814, 1.742, 12.084], [9.241, 4.777, 14.917], [7.856, 9.568, 15.03], [4.625, 5.806, 12.69], [2.329, 9.749, 14.973], [6.023, 2.677, 16.744], [4.3, 5.366, 14.908], [2.082, 4.442, 14.646], [7.232, 1.329, 15.275], [1.503, 1.867, 13.757]]}, "notes_on_the_results": {"known_limit": "Where our DFT code holds a lanthanide's 4f shell in the core, it uses pslibrary's PAW files with an added f projector. That projector was set by agreement with VASP, so a repeat in VASP isn't wholly independent. "}, "run_times": ["melt and quench of 2 cells with the learned potential PET-MAD, 64 runs (163 atoms): 2,333 to 4,987 s each on 4 vCPUs (AMD EPYC, Intel Xeon).", "r²SCAN relaxation in our DFT code, 128 runs (163 atoms): 156 to 1,598 s each on 16 vCPUs (AMD EPYC, Intel Xeon).", "HSE06 single point in our DFT code, 4 runs (163 atoms): 1,265 to 1,348 s each on 16 vCPUs (AMD EPYC, Intel Xeon)."]}